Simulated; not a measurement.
{"formula": "Sr3P", "space_group": "Pnma", "property": "Bader charges", "method": {"name": "r²SCAN+rVV10, with Bader's analysis of the density", "program": "our DFT code", "known_error": "In our tests on over 100 crystals, our DFT code's and VASP's mean charges of an element differed by 0.01 e in the median, and by about 0.3 e at most, in perchlorates, where our DFT code's match a calculation with all the electrons."}, "notes": ["A Bader charge is not an oxidation state: in a salt it's usually smaller, and in an alloy it also counts how the atoms share the space.", "Our own script averages the atoms' charges, and gives any maximum of the density on a bond between two like atoms of a non-metal or metalloid to those atoms.", "Electrons between the atoms, as in an electride, count as an atom's unless the density has a maximum there."], "caution": "Some of these results are doubtful; see the notes after them.", "structure": {"cell": {"a": 7.895, "b": 11.081, "c": 7.044}, "sites": [["Sr", "4c", 0.0473, 0.25, 0.1714], ["Sr", "8d", 0.1625, 0.0758, 0.6831], ["P", "4c", 0.3734, 0.25, 0.9251]], "relaxed_in": "r²SCAN+rVV10", "starting_structure": "a calculated one from the Alexandria database"}, "values": {"mean_charges_e": {"Sr": null, "P": -2.18}, "mean_basin_volumes_Å3": {"Sr": 31.3, "P": 46.1}, "electrons_outside_the_atoms_per_formula_unit": null}, "ground_state": {"method": "r²SCAN+rVV10", "program": "our DFT code", "energy_above_hull_meV_per_atom": 81, "magnetic_order": "ferromagnetic", "kind_of_order_is_decided_in_this_method": false}, "notes_on_the_results": {"notes": ["The density has maxima away from the nuclei, whose 0.67 electrons per formula unit belong to no atom.", "Some are so faint that a small change of the density could remove them. Sr has +0.95 e with them and about +0.73 without, so its charge is not settled.", "The basins leave out 9% of the cell, where the density is under 0.001 electrons per bohr³ or belongs to no atom.", "The remaining notes are on the crystal's structure and ground state.", "Another structure of this formula, one from Alexandria in space group R-3m, lies 6 meV per atom below the crystal.", "DFT often gives a metal weak moments that the real one lacks, so this one's may not be real.", "The ground state's bands, in r²SCAN+rVV10, touch or overlap only slightly, and that functional can close a real gap."]}, "run_times": {"this_property": ["Our DFT code, r²SCAN+rVV10 single point with Bader charges (16 atoms, 150 k-points, spin-polarised): 1.7 min on 16 vCPUs (Intel Xeon)."]}}